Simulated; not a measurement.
{"series": "on α-cristobalite SiO₂(101) with 4.9 single silanols per nm²: first Sb(OEt)₃ binds at O–H and loses OEt as EtOH; and in this step a molecule binds to the grafted group, whose OEt leaves with one SiMe₃", "what_changes": "the molecule", "about": "These values are gathered from the members' own records, and the series may have further members that aren't given here. A pair of members is compared in the methods that have both. The methods disagree on it if two put it in opposite orders, each by more than any stated margin, and it's otherwise too close to tell if one is within that margin. Signs are counted likewise. A percentage is null where the mean size is within the margin. Agreement between methods doesn't show that they're right.", "quantities": [{"quantity": "the barrier from the lowest earlier minimum on the surface to the saddle, in eV", "methods_and_checks": ["Plane-wave PAW DFT on slabs in the DFT code, with no zero-point terms. A learned potential proposed the structures, r²SCAN+rVV10 converged them, and any other method is a single point on those. This sort of step hasn't been checked against measurements. Where 17 of our saddles' energies from the gas were set against experiments, mostly for small molecules on silicon and metals, r²SCAN+rVV10 was off by 0.38 eV on average (70% of their mean size), and too low in 16. On the same structures the error was 0.30 eV (55%) in rev-vdW-DF2, 0.28 eV (51%) in RPBE. RPBE has no dispersion term, so can put a state that dispersion binds, as it does a large adsorbed molecule, far too high. The methods' agreement is therefore also counted without it."], "members": [{"member": "Sb(SiMe₃)₃", "note": "Its own record lists a doubt.", "r²SCAN+rVV10": 1.25, "HSE06-D3(BJ)": 1.36, "rev-vdW-DF2": 1.2, "RPBE": 1.52, "ωB97M-V": 1.41}, {"member": "Se(SiMe₃)₂", "note": "Its own record lists a doubt.", "r²SCAN+rVV10": 0.93, "HSE06-D3(BJ)": 1.13, "rev-vdW-DF2": 0.91, "RPBE": 1.22, "ωB97M-V": 1.02}, {"member": "Te(SiMe₃)₂", "note": "Its own record lists a doubt.", "r²SCAN+rVV10": 0.87, "HSE06-D3(BJ)": 0.93, "rev-vdW-DF2": 0.88, "RPBE": 1.27, "ωB97M-V": 0.95}], "agreement": {"margin": 0.03, "all methods but RPBE": {"on_each_member's_sign": {"agree": 3, "disagree": 0}, "on_each_pair's_order": {"agree": 2, "disagree": 0, "too_close_to_tell": 1}}, "all methods": {"on_each_member's_sign": {"agree": 3, "disagree": 0}, "on_each_pair's_order": {"agree": 2, "disagree": 1}}, "HSE06-D3(BJ) against r²SCAN+rVV10": {"on_each_member's_sign": {"agree": 3, "disagree": 0}, "on_each_pair's_order": {"agree": 3, "disagree": 0}, "mean_difference": 0.123, "mean_absolute_difference_as_percent_of_the_mean_size": 12.1, "mean_absolute_difference_in_changes_between_members_as_percent_of_their_mean_size": 36.8}, "rev-vdW-DF2 against r²SCAN+rVV10": {"on_each_member's_sign": {"agree": 3, "disagree": 0}, "on_each_pair's_order": {"agree": 2, "disagree": 0, "too_close_to_tell": 1}, "mean_difference": -0.02, "mean_absolute_difference_as_percent_of_the_mean_size": 2.6, "mean_absolute_difference_in_changes_between_members_as_percent_of_their_mean_size": 15.8}, "ωB97M-V against r²SCAN+rVV10": {"on_each_member's_sign": {"agree": 3, "disagree": 0}, "on_each_pair's_order": {"agree": 3, "disagree": 0}, "mean_difference": 0.11, "mean_absolute_difference_as_percent_of_the_mean_size": 10.8, "mean_absolute_difference_in_changes_between_members_as_percent_of_their_mean_size": 21.1}, "RPBE against r²SCAN+rVV10": {"on_each_member's_sign": {"agree": 3, "disagree": 0}, "on_each_pair's_order": {"agree": 2, "disagree": 1}, "mean_difference": 0.32, "mean_absolute_difference_as_percent_of_the_mean_size": 31.5, "mean_absolute_difference_in_changes_between_members_as_percent_of_their_mean_size": 34.2}}}, {"quantity": "the largest rise on the whole way from the reactants to the products, any desorption included, in eV", "methods_and_checks": ["Plane-wave PAW DFT on slabs in the DFT code, with no zero-point terms. A learned potential proposed the structures, r²SCAN+rVV10 converged them, and any other method is a single point on those. This sort of step hasn't been checked against measurements. Where 17 of our saddles' energies from the gas were set against experiments, mostly for small molecules on silicon and metals, r²SCAN+rVV10 was off by 0.38 eV on average (70% of their mean size), and too low in 16. On the same structures the error was 0.30 eV (55%) in rev-vdW-DF2, 0.28 eV (51%) in RPBE. RPBE has no dispersion term, so can put a state that dispersion binds, as it does a large adsorbed molecule, far too high. The methods' agreement is therefore also counted without it."], "members": [{"member": "Sb(SiMe₃)₃", "note": "Its own record lists a doubt.", "r²SCAN+rVV10": 1.25, "HSE06-D3(BJ)": 1.36, "rev-vdW-DF2": 1.2, "RPBE": 2.19, "ωB97M-V": 1.41}, {"member": "Se(SiMe₃)₂", "note": "Its own record lists a doubt.", "r²SCAN+rVV10": 0.93, "HSE06-D3(BJ)": 1.13, "rev-vdW-DF2": 0.91, "RPBE": 1.48, "ωB97M-V": 1.02}, {"member": "Te(SiMe₃)₂", "note": "Its own record lists a doubt.", "r²SCAN+rVV10": 0.87, "HSE06-D3(BJ)": 0.93, "rev-vdW-DF2": 0.88, "RPBE": 1.68, "ωB97M-V": 0.95}], "agreement": {"margin": 0.03, "all methods but RPBE": {"on_each_member's_sign": {"agree": 3, "disagree": 0}, "on_each_pair's_order": {"agree": 2, "disagree": 0, "too_close_to_tell": 1}}, "all methods": {"on_each_member's_sign": {"agree": 3, "disagree": 0}, "on_each_pair's_order": {"agree": 2, "disagree": 1}}, "HSE06-D3(BJ) against r²SCAN+rVV10": {"on_each_member's_sign": {"agree": 3, "disagree": 0}, "on_each_pair's_order": {"agree": 3, "disagree": 0}, "mean_difference": 0.123, "mean_absolute_difference_as_percent_of_the_mean_size": 12.1, "mean_absolute_difference_in_changes_between_members_as_percent_of_their_mean_size": 36.8}, "rev-vdW-DF2 against r²SCAN+rVV10": {"on_each_member's_sign": {"agree": 3, "disagree": 0}, "on_each_pair's_order": {"agree": 2, "disagree": 0, "too_close_to_tell": 1}, "mean_difference": -0.02, "mean_absolute_difference_as_percent_of_the_mean_size": 2.6, "mean_absolute_difference_in_changes_between_members_as_percent_of_their_mean_size": 15.8}, "ωB97M-V against r²SCAN+rVV10": {"on_each_member's_sign": {"agree": 3, "disagree": 0}, "on_each_pair's_order": {"agree": 3, "disagree": 0}, "mean_difference": 0.11, "mean_absolute_difference_as_percent_of_the_mean_size": 10.8, "mean_absolute_difference_in_changes_between_members_as_percent_of_their_mean_size": 21.1}, "RPBE against r²SCAN+rVV10": {"on_each_member's_sign": {"agree": 3, "disagree": 0}, "on_each_pair's_order": {"agree": 2, "disagree": 1}, "mean_difference": 0.767, "mean_absolute_difference_as_percent_of_the_mean_size": 75.4, "mean_absolute_difference_in_changes_between_members_as_percent_of_their_mean_size": 102.6}}}, {"quantity": "the saddle's energy from the gas, in eV", "methods_and_checks": ["Plane-wave PAW DFT on slabs in the DFT code, with no zero-point terms. A learned potential proposed the structures, r²SCAN+rVV10 converged them, and any other method is a single point on those. This sort of step hasn't been checked against measurements. Where 17 of our saddles' energies from the gas were set against experiments, mostly for small molecules on silicon and metals, r²SCAN+rVV10 was off by 0.38 eV on average (70% of their mean size), and too low in 16. On the same structures the error was 0.30 eV (55%) in rev-vdW-DF2, 0.28 eV (51%) in RPBE. RPBE has no dispersion term, so can put a state that dispersion binds, as it does a large adsorbed molecule, far too high. The methods' agreement is therefore also counted without it."], "members": [{"member": "Sb(SiMe₃)₃", "note": "Its own record lists a doubt.", "r²SCAN+rVV10": 0.36, "HSE06-D3(BJ)": 0.28, "rev-vdW-DF2": 0.42, "RPBE": 2.19, "ωB97M-V": 0.43}, {"member": "Se(SiMe₃)₂", "note": "Its own record lists a doubt.", "r²SCAN+rVV10": 0.17, "HSE06-D3(BJ)": 0.16, "rev-vdW-DF2": 0.21, "RPBE": 1.48, "ωB97M-V": 0.2}, {"member": "Te(SiMe₃)₂", "note": "Its own record lists a doubt.", "r²SCAN+rVV10": 0.09, "HSE06-D3(BJ)": 0.0, "rev-vdW-DF2": 0.14, "RPBE": 1.68, "ωB97M-V": 0.1}], "agreement": {"margin": 0.03, "all methods but RPBE": {"on_each_member's_sign": {"agree": 2, "disagree": 0, "too_close_to_tell": 1}, "on_each_pair's_order": {"agree": 3, "disagree": 0}}, "all methods": {"on_each_member's_sign": {"agree": 2, "disagree": 0, "too_close_to_tell": 1}, "on_each_pair's_order": {"agree": 2, "disagree": 1}}, "HSE06-D3(BJ) against r²SCAN+rVV10": {"on_each_member's_sign": {"agree": 2, "disagree": 0, "too_close_to_tell": 1}, "on_each_pair's_order": {"agree": 3, "disagree": 0}, "mean_difference": -0.06, "mean_absolute_difference_as_percent_of_the_mean_size": 29.0, "mean_absolute_difference_in_changes_between_members_as_percent_of_their_mean_size": 29.6}, "rev-vdW-DF2 against r²SCAN+rVV10": {"on_each_member's_sign": {"agree": 3, "disagree": 0}, "on_each_pair's_order": {"agree": 3, "disagree": 0}, "mean_difference": 0.05, "mean_absolute_difference_as_percent_of_the_mean_size": 24.2, "mean_absolute_difference_in_changes_between_members_as_percent_of_their_mean_size": 7.4}, "ωB97M-V against r²SCAN+rVV10": {"on_each_member's_sign": {"agree": 3, "disagree": 0}, "on_each_pair's_order": {"agree": 3, "disagree": 0}, "mean_difference": 0.0367, "mean_absolute_difference_as_percent_of_the_mean_size": 17.7, "mean_absolute_difference_in_changes_between_members_as_percent_of_their_mean_size": 22.2}, "RPBE against r²SCAN+rVV10": {"on_each_member's_sign": {"agree": 3, "disagree": 0}, "on_each_pair's_order": {"agree": 2, "disagree": 1}, "mean_difference": 1.58, "mean_absolute_difference_as_percent_of_the_mean_size": 762.9, "mean_absolute_difference_in_changes_between_members_as_percent_of_their_mean_size": 192.6}}}, {"quantity": "the adsorption energy, in eV", "methods_and_checks": ["Plane-wave PAW DFT on slabs in the DFT code, with no zero-point terms. A learned potential proposed the structures, r²SCAN+rVV10 converged them, and any other method is a single point on those. This sort of step hasn't been checked against measurements. Where 17 of our saddles' energies from the gas were set against experiments, mostly for small molecules on silicon and metals, r²SCAN+rVV10 was off by 0.38 eV on average (70% of their mean size), and too low in 16. On the same structures the error was 0.30 eV (55%) in rev-vdW-DF2, 0.28 eV (51%) in RPBE. RPBE has no dispersion term, so can put a state that dispersion binds, as it does a large adsorbed molecule, far too high. The methods' agreement is therefore also counted without it."], "members": [{"member": "Sb(SiMe₃)₃", "note": "Its own record lists a doubt.", "r²SCAN+rVV10": -0.89, "HSE06-D3(BJ)": -1.08, "rev-vdW-DF2": -0.78, "RPBE": 0.67, "ωB97M-V": -0.98}, {"member": "Se(SiMe₃)₂", "note": "Its own record lists a doubt.", "r²SCAN+rVV10": -0.76, "HSE06-D3(BJ)": -0.97, "rev-vdW-DF2": -0.7, "RPBE": 0.26, "ωB97M-V": -0.82}, {"member": "Te(SiMe₃)₂", "note": "Its own record lists a doubt.", "r²SCAN+rVV10": -0.78, "HSE06-D3(BJ)": -0.93, "rev-vdW-DF2": -0.74, "RPBE": 0.4, "ωB97M-V": -0.85}], "agreement": {"margin": 0.03, "all methods but RPBE": {"on_each_member's_sign": {"agree": 3, "disagree": 0}, "on_each_pair's_order": {"agree": 2, "disagree": 1}}, "all methods": {"on_each_member's_sign": {"agree": 0, "disagree": 3}, "on_each_pair's_order": {"agree": 0, "disagree": 3}}, "HSE06-D3(BJ) against r²SCAN+rVV10": {"on_each_member's_sign": {"agree": 3, "disagree": 0}, "on_each_pair's_order": {"agree": 2, "disagree": 0, "too_close_to_tell": 1}, "mean_difference": -0.183, "mean_absolute_difference_as_percent_of_the_mean_size": 22.6, "mean_absolute_difference_in_changes_between_members_as_percent_of_their_mean_size": 46.2}, "rev-vdW-DF2 against r²SCAN+rVV10": {"on_each_member's_sign": {"agree": 3, "disagree": 0}, "on_each_pair's_order": {"agree": 2, "disagree": 0, "too_close_to_tell": 1}, "mean_difference": 0.07, "mean_absolute_difference_as_percent_of_the_mean_size": 8.6, "mean_absolute_difference_in_changes_between_members_as_percent_of_their_mean_size": 53.8}, "ωB97M-V against r²SCAN+rVV10": {"on_each_member's_sign": {"agree": 3, "disagree": 0}, "on_each_pair's_order": {"agree": 2, "disagree": 0, "too_close_to_tell": 1}, "mean_difference": -0.0733, "mean_absolute_difference_as_percent_of_the_mean_size": 9.1, "mean_absolute_difference_in_changes_between_members_as_percent_of_their_mean_size": 23.1}, "RPBE against r²SCAN+rVV10": {"on_each_member's_sign": {"agree": 0, "disagree": 3}, "on_each_pair's_order": {"agree": 0, "disagree": 2, "too_close_to_tell": 1}, "mean_difference": 1.25, "mean_absolute_difference_as_percent_of_the_mean_size": 154.7, "mean_absolute_difference_in_changes_between_members_as_percent_of_their_mean_size": 415.4}}}, {"quantity": "the reaction energy, in eV", "methods_and_checks": ["Plane-wave PAW DFT on slabs in the DFT code, with no zero-point terms. A learned potential proposed the structures, r²SCAN+rVV10 converged them, and any other method is a single point on those. This sort of step hasn't been checked against measurements. Where 17 of our saddles' energies from the gas were set against experiments, mostly for small molecules on silicon and metals, r²SCAN+rVV10 was off by 0.38 eV on average (70% of their mean size), and too low in 16. On the same structures the error was 0.30 eV (55%) in rev-vdW-DF2, 0.28 eV (51%) in RPBE. RPBE has no dispersion term, so can put a state that dispersion binds, as it does a large adsorbed molecule, far too high. The methods' agreement is therefore also counted without it."], "members": [{"member": "Sb(SiMe₃)₃", "note": "Its own record lists a doubt.", "r²SCAN+rVV10": -1.07, "HSE06-D3(BJ)": -1.2, "rev-vdW-DF2": -1.0, "RPBE": -0.7, "ωB97M-V": -1.1}, {"member": "Se(SiMe₃)₂", "note": "Its own record lists a doubt.", "r²SCAN+rVV10": -0.75, "HSE06-D3(BJ)": -0.82, "rev-vdW-DF2": -0.72, "RPBE": -0.56, "ωB97M-V": -0.74}, {"member": "Te(SiMe₃)₂", "note": "Its own record lists a doubt.", "r²SCAN+rVV10": -0.89, "HSE06-D3(BJ)": -0.96, "rev-vdW-DF2": -0.84, "RPBE": -0.65, "ωB97M-V": -0.87}], "agreement": {"margin": 0.03, "all methods but RPBE": {"on_each_member's_sign": {"agree": 3, "disagree": 0}, "on_each_pair's_order": {"agree": 3, "disagree": 0}}, "all methods": {"on_each_member's_sign": {"agree": 3, "disagree": 0}, "on_each_pair's_order": {"agree": 3, "disagree": 0}}, "HSE06-D3(BJ) against r²SCAN+rVV10": {"on_each_member's_sign": {"agree": 3, "disagree": 0}, "on_each_pair's_order": {"agree": 3, "disagree": 0}, "mean_difference": -0.09, "mean_absolute_difference_as_percent_of_the_mean_size": 10.0, "mean_absolute_difference_in_changes_between_members_as_percent_of_their_mean_size": 18.7}, "rev-vdW-DF2 against r²SCAN+rVV10": {"on_each_member's_sign": {"agree": 3, "disagree": 0}, "on_each_pair's_order": {"agree": 3, "disagree": 0}, "mean_difference": 0.05, "mean_absolute_difference_as_percent_of_the_mean_size": 5.5, "mean_absolute_difference_in_changes_between_members_as_percent_of_their_mean_size": 12.5}, "ωB97M-V against r²SCAN+rVV10": {"on_each_member's_sign": {"agree": 3, "disagree": 0}, "on_each_pair's_order": {"agree": 3, "disagree": 0}, "mean_difference": 0.0, "mean_absolute_difference_as_percent_of_the_mean_size": 2.2, "mean_absolute_difference_in_changes_between_members_as_percent_of_their_mean_size": 15.6}, "RPBE against r²SCAN+rVV10": {"on_each_member's_sign": {"agree": 3, "disagree": 0}, "on_each_pair's_order": {"agree": 3, "disagree": 0}, "mean_difference": 0.267, "mean_absolute_difference_as_percent_of_the_mean_size": 29.5, "mean_absolute_difference_in_changes_between_members_as_percent_of_their_mean_size": 56.3}}}]}